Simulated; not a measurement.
{"what": "The least recoil energy that knocks ZrF off a surface, as in sputtering and in the ion step of plasma atomic layer etching", "surface": "bare monoclinic ZrO₂(-111), then modified (O replaced by 2 F: 9 in the cell, or 6.8 per nm²)", "kick": "It's given to the group ZrF, led by its Zr, with ligands that it shared with its neighbours, along the outward normal. All its atoms get the same velocity, whereas a real collision usually hits one. Of a recoil of the Zr alone, only 83% would be the motion of the group as a whole, so its threshold could be quite different.", "series": "Other records change the material, its ending, the modifier, its coverage, the kicked atoms or the angle.", "method": "Born–Oppenheimer molecular dynamics in plane-wave PAW DFT, with r²SCAN in VASP, a cutoff of 400 eV and no dipole correction. It has Γ alone, Gaussian smearing of 0.08 eV, whose free energy it follows, and the PAW files F, O and Zr_sv.", "search": "The kicked atoms are given one common velocity, and the rest start still, at 0 K. Velocity Verlet moves them on VASP's forces, with no thermostat and a time step that keeps each move under about 0.1 Å. As bonds stretch, the electrons are solved again from spin-polarised starts, and a lower state is taken. A trial near the threshold then goes back to about where that state became the lower. The energy that it still gains is added to the outward motion of the kicked atoms and their ligands. A trial ends once the leading atom has turned back, or has come clear, with whatever it carries, by 2.5 Å more than the covalent radii's sum and at least 4 Å, or by 0.8 Å less once it's over the whole slab and pulled by under 0.2 eV/Å. One that does neither in 1.6 ps or 700 steps, or that nears the slab's next image, counts as not leaving. One that is clear counts as leaving if it has energy to spare. That is its kinetic energy along the normal, less the binding that remains and the numerical drift of the total energy, of which a hot molecule, or one with atoms that weren't kicked, is charged only its rise's share. The binding comes from the slab and the fragment calculated apart, each neutral and as it stands. Kicks are tried until one that takes it off and one that doesn't lie within 6%. That assumes that a stronger kick never does less, which can fail where the atom runs into others or can take them with it. Where that seemed likely, a weaker kick was tried too.", "limits": "This is one site and one direction, and counts only the first flight. What leaves is taken to be neutral, and the electrons stay in their lowest state that was found. Their total spin is free to change, which a real flight may be too quick for, and would then cost more. There are no vibrations, which would spread the threshold, and no spin–orbit coupling, which would lower it for a heavy open-shell atom. It isn't the ion energy at which sputtering begins, since an ion passes on only part of its energy, and that has to be turned outwards.", "check_against_measurements": "Three thresholds in r²SCAN were checked against electron-beam damage. A threshold's largest part is the energy to free an atom, which was checked by 24 elements' cohesive energies, without zero-point or spin–orbit terms. In r²SCAN those are a mean of 0.36 eV (6%) off, and the differences between elements 0.51 eV (25%), of which 94% have the right sign. The three thresholds meet the marks that were set beforehand, and those differences miss theirs, of 20%. Neither check has a surface of this sort, so it's unchecked.", "slab": "Zr₃₆F₁₈O₆₃, over 133 Å². The slab was cut from the bulk crystal, with 3 trilayers, of which the lowest is held. Its back is bare and relaxed. The modified layer is the lowest, in r²SCAN+rVV10 in our DFT code, of those that learned potentials proposed after 29,655 trial structures. A plasma leaves a layer that is less ordered, and often thicker. Its lattice is r²SCAN+rVV10's, from our DFT code. Its free atoms were relaxed in r²SCAN in VASP, to a largest force of 0.04 eV/Å.", "threshold_in_r²SCAN": {"eV": 13.7, "between_eV": [13.56, 14.21], "found": "where the spare energy vanishes, by interpolation", "the_Zr_leaves_just_above_it_as": "ZrF₂O"}, "the_kicked_atoms": {"about": "In r²SCAN, before the kick. Bonds are judged by distance, up to 1.25 times the covalent radii's sum, but none is counted between a compound's cations, and only one for an H on a non-metal. Bader's charges scatter by about 0.1 e between like atoms.", "kicked_mass_Da": 110.2, "depth_of_the_Zr_under_the_highest_atom_Å": 2.95, "bonds_to_the_rest_Å": {"Zr–O": [2.0, 2.15, 2.17, 2.19], "Zr–F": [2.19, 2.37, 2.5], "F–Zr": [2.22]}, "bonds_within_the_group_Å": {"Zr–F": [2.02]}, "in_the_way": "Going straight, a kicked Zr would pass 1.95 Å from F 111. They're 2.50 Å apart at rest, and their covalent radii sum to 2.32. That atom is carried off too.", "Bader_charges_e": {"the_kicked_Zr": 2.72, "the_whole_group": 1.99, "mean_of_the_atoms_that_hold_it": {"F": -0.79, "O": -1.32, "Zr": 2.77}}, "the_slab's_gap_on_these_k_points_eV": 4.11}, "frozen_removal_energy": {"about": "The energy to take the kicked atoms far away with every atom frozen, theirs and the slab's, as single points on the r²SCAN structure. The slab and the free atoms are each neutral, and each the lowest that a few starting spins led to. The other methods start from r²SCAN's electronic states, and only rVV10 has long-range dispersion. Nothing relaxes, so it's more than a desorption energy.", "eV": {"r²SCAN": 19.9, "r²SCAN+rVV10": 20.35, "PBEsol": 20.0, "RPBE": 17.48, "HSE06": 19.99}, "the_methods": "agree that it costs energy", "spread_eV": 2.87, "spread_%_of_r²SCAN's": 14.4, "moments_in_r²SCAN_μB": {"free ZrF": 3, "the slab that is left": 2.94}}, "trials_in_r²SCAN": [{"kick_eV": 13.56, "outcome": "ZrF₂O comes clear, but would fall back", "after_fs": 409, "steps_calculated": 151, "highest_rise_of_the_group's_centre_Å": 5.93, "binding_that_remains_eV": 0.24, "spare_eV": -0.2, "drift_of_the_total_energy_%_of_the_kick": 4.8}, {"kick_eV": 14.21, "outcome": "ZrF₂O leaves", "after_fs": 268, "steps_calculated": 103, "highest_rise_of_the_group's_centre_Å": 5.71, "binding_that_remains_eV": -0.08, "spare_eV": 1.01, "drift_of_the_total_energy_%_of_the_kick": 3.6}, {"kick_eV": 14.42, "outcome": "ZrF₂O leaves", "after_fs": 264, "steps_calculated": 102, "highest_rise_of_the_group's_centre_Å": 5.8, "binding_that_remains_eV": -0.14, "spare_eV": 1.21, "drift_of_the_total_energy_%_of_the_kick": 3.6}, {"kick_eV": 16.89, "outcome": "ZrF₂O leaves", "after_fs": 184, "steps_calculated": 82, "highest_rise_of_the_group's_centre_Å": 5.63, "kinetic_energy_along_the_normal_eV": 3.45, "binding_that_remains_eV": 0.05, "spare_eV": 3.18, "drift_of_the_total_energy_%_of_the_kick": 1.8}, {"kick_eV": 28.15, "outcome": "ZrF₂O leaves", "after_fs": 118, "steps_calculated": 87, "highest_rise_of_the_group's_centre_Å": 5.97, "kinetic_energy_along_the_normal_eV": 13.06, "binding_that_remains_eV": 0.12, "spare_eV": 12.71, "drift_of_the_total_energy_%_of_the_kick": 1.1}], "the_slowest_flight_that_left": {"about": "In r²SCAN, after the kick of 14.21 eV. The rise, the kinetic energy and the pull are along the normal, for the centre of mass of the kicked atoms with any ligands that hung on them, less any that have broken away. Their moment is that within the PAW spheres, which hold only part of it.", "columns": ["fs", "rise_Å", "kinetic_energy_eV", "the_cell's_potential_energy_eV", "pull_back_eV_per_Å", "moment_μB"], "rows": [[10.39, 0.51, 12.4, 1.66, 5.78, 0.0], [22.52, 1.03, 9.33, 3.65, 5.4, 0.0], [36.25, 1.55, 6.94, 5.06, 3.86, 0.0], [50.49, 2.01, 5.5, 6.42, 2.26, 0.0], [67.66, 2.52, 4.54, 7.45, 2.01, 0.0], [86.18, 3.01, 3.52, 7.45, 1.79, 0.0], [107.62, 3.51, 2.7, 8.04, 2.72, 0.0], [136.34, 4.02, 1.25, 8.74, 0.72, 0.0], [175.34, 4.51, 0.74, 9.56, -1.38, 0.0], [217.34, 5.02, 1.18, 9.55, -0.71, 0.0], [253.34, 5.51, 1.09, 9.72, 0.35, 0.0]], "hardest_pull_eV_per_Å": 6.06, "at_a_rise_of_Å": 0.59, "as_ZrF₂O_comes_clear": {"angle_from_the_normal_deg": 6, "kinetic_energy_of_its_sideways_motion_eV": 0.02, "kinetic_energy_of_its_rotation_and_vibration_eV": 0.62, "kinetic_energy_of_the_slab_eV": 3.17, "largest_move_of_an_atom_of_the_slab_Å": 2.48}}, "tests_of_the_method": {"The frozen removal energy in r²SCAN on a shifted 2×2 mesh": {"eV": 19.9, "difference_eV": 0.0, "difference_%": 0.0}}, "structure": {"about": "In Å, with atoms counted from 0.", "cell": [[11.97, 0.0, 0.0], [-4.981, 11.115, 0.0], [0.0, 0.0, 24.2]], "symbols": ["O", "O", "O", "O", "O", "O", "O", "O", "O", "Zr", "Zr", "Zr", "O", "O", "O", "Zr", "Zr", "Zr", "Zr", "Zr", "Zr", "O", "O", "O", "Zr", "Zr", "Zr", "O", "O", "O", "O", "O", "O", "O", "O", "O", "O", "O", "O", "O", "O", "O", "O", "O", "O", "Zr", "Zr", "Zr", "O", "O", "Zr", "Zr", "Zr", "Zr", "Zr", "Zr", "O", "O", "O", "Zr", "Zr", "Zr", "O", "O", "O", "O", "O", "O", "O", "O", "O", "O", "O", "O", "O", "O", "Zr", "Zr", "Zr", "Zr", "Zr", "Zr", "Zr", "Zr", "Zr", "Zr", "Zr", "Zr", "O", "O", "O", "O", "O", "F", "O", "O", "O", "O", "O", "O", "F", "F", "F", "F", "F", "F", "F", "F", "F", "F", "F", "F", "F", "F", "F", "F", "F"], "positions": [[-3.298, 10.642, 2.0], [2.352, 6.937, 2.0], [8.003, 3.232, 2.0], [5.032, 4.147, 2.446], [10.682, 0.442, 2.446], [-0.619, 7.852, 2.446], [4.436, 0.532, 2.537], [5.106, 7.942, 2.537], [-1.214, 4.237, 2.537], [-1.773, 9.757, 2.899], [3.877, 6.052, 2.899], [9.528, 2.347, 2.899], [2.582, 4.364, 2.926], [8.232, 0.659, 2.926], [-3.069, 8.069, 2.926], [3.832, 2.599, 3.155], [4.501, 10.009, 3.155], [-1.819, 6.304, 3.155], [0.657, 3.833, 3.431], [6.307, 0.128, 3.431], [6.976, 7.538, 3.431], [1.8, 2.027, 3.142], [2.47, 9.437, 3.142], [8.12, 5.732, 3.142], [0.589, 0.353, 3.428], [1.258, 7.762, 3.428], [6.909, 4.058, 3.428], [5.876, 2.143, 3.948], [6.546, 9.553, 3.948], [0.226, 5.848, 3.948], [0.108, 9.667, 4.149], [5.758, 5.962, 4.149], [-0.562, 2.257, 4.149], [-2.708, 10.508, 4.498], [2.943, 6.803, 4.498], [8.593, 3.098, 4.498], [3.755, 2.972, 5.145], [4.438, 10.376, 5.13], [-1.892, 6.673, 5.138], [1.033, 3.899, 5.524], [6.675, 0.207, 5.519], [7.368, 7.62, 5.515], [0.244, 0.317, 5.732], [0.904, 7.724, 5.731], [6.571, 4.034, 5.731], [5.486, 2.099, 6.091], [6.211, 9.475, 6.054], [-0.098, 5.784, 6.088], [4.247, 0.446, 6.205], [4.931, 7.868, 6.193], [0.376, 9.695, 6.249], [6.029, 6.011, 6.251], [-0.296, 2.297, 6.236], [-2.691, 11.013, 6.534], [2.951, 7.281, 6.561], [8.609, 3.605, 6.511], [-1.543, 9.153, 6.642], [4.139, 5.443, 6.642], [9.74, 1.729, 6.607], [2.814, 3.876, 6.831], [8.426, 0.156, 6.732], [-2.843, 7.564, 6.777], [1.706, 1.919, 7.132], [2.398, 9.324, 7.094], [8.051, 5.619, 7.134], [1.679, 5.69, 7.286], [7.294, 2.01, 7.296], [-3.991, 9.411, 7.308], [4.488, 2.886, 7.675], [5.153, 10.305, 7.62], [-1.183, 6.617, 7.636], [3.394, 7.431, 8.635], [8.926, 3.661, 8.623], [2.457, 3.795, 8.916], [8.067, 0.084, 8.836], [-3.231, 7.489, 8.923], [1.544, 1.77, 9.271], [2.253, 9.136, 9.256], [7.983, 5.516, 9.299], [1.931, 5.844, 9.708], [7.637, 2.051, 9.423], [-3.613, 9.552, 9.496], [4.44, 3.279, 9.851], [5.217, 10.805, 9.567], [-1.058, 7.152, 9.652], [-0.758, 11.029, 10.367], [4.971, 7.517, 10.311], [-1.533, 3.533, 10.328], [-1.543, 9.051, 10.094], [3.224, 1.778, 10.408], [4.001, 9.362, 10.335], [-2.323, 11.116, 8.654], [-2.252, 5.53, 10.285], [6.118, 6.658, 8.374], [6.448, 8.996, 10.007], [0.856, 7.646, 9.042], [7.16, 11.363, 9.259], [0.759, 12.661, 9.889], [-1.393, 4.16, 6.23], [9.623, 1.597, 10.185], [-0.367, 2.698, 8.375], [5.009, 7.46, 12.198], [6.403, 4.027, 9.037], [0.217, 6.53, 11.128], [1.117, 9.992, 10.745], [0.423, 10.286, 8.38], [0.338, 2.603, 10.736], [6.759, 6.266, 10.724], [2.191, 4.729, 11.27], [-1.53, 3.641, 12.211], [0.013, 4.917, 9.371], [-3.896, 3.563, 10.862], [5.211, 3.713, 11.545], [2.728, 7.329, 10.938], [4.226, 5.461, 9.866], [-3.083, 10.741, 11.083], [-0.68, 11.088, 12.251]], "held_atoms": [0, 1, 2, 3, 4, 5, 6, 7, 8, 9, 10, 11, 12, 13, 14, 15, 16, 17, 18, 19, 20, 21, 22, 23, 24, 25, 26, 27, 28, 29, 30, 31, 32, 33, 34, 35], "kicked_atoms": [78, 107], "direction_of_the_kick": [0, 0, 1], "moves_of_over_0.2_Å_by_the_end_of_the_trial_at_14.21_eV": {"O 64": [0.12, -0.02, -0.27], "O 72": [0.09, -0.23, 0.06], "O 73": [-0.09, -0.08, 0.17], "O 75": [0.26, 0.21, 0.02], "Zr 76": [-0.04, -0.12, 0.15], "Zr 78": [0.19, -0.56, 5.75], "Zr 82": [0.08, -0.18, -0.02], "Zr 84": [-0.04, 0.16, 0.19], "Zr 85": [0.06, 0.03, 0.38], "Zr 86": [0.12, -0.23, -0.41], "Zr 87": [0.0, -0.27, -0.26], "O 88": [0.22, 0.24, 0.02], "O 90": [-0.07, -0.27, 0.09], "O 92": [-1.85, 0.76, 3.66], "F 93": [0.29, 0.23, -0.1], "O 95": [0.03, -0.07, 0.73], "O 96": [-0.27, 0.17, -0.02], "O 99": [-0.27, -0.06, 0.21], "F 100": [0.13, 0.28, 0.0], "F 101": [0.91, -0.85, -0.81], "F 102": [0.21, -0.3, 0.47], "F 103": [-2.44, 0.4, 0.23], "F 104": [0.12, 0.11, 0.22], "F 106": [-0.12, -0.11, 0.15], "F 107": [3.08, -1.67, 5.52], "F 108": [-0.63, 0.3, 0.15], "F 109": [-1.0, 0.65, -0.94], "F 110": [-0.35, 0.28, 0.43], "F 111": [-1.19, 0.14, 3.54], "F 112": [-0.52, -0.07, 0.1], "F 113": [0.63, -0.81, -0.03], "F 114": [0.33, -0.19, -0.63], "F 115": [-0.27, 0.17, -0.06], "F 116": [-0.08, -0.03, 0.4]}}, "run_times": ["r²SCAN relaxation in VASP (117 atoms): 955 s on 32 vCPUs (AMD EPYC).", "single point in VASP (r²SCAN), 9 runs (113 to 117 atoms): 134 to 1,227 s each on 32 vCPUs (AMD EPYC, Intel Xeon).", "single points of a free atom or molecule in VASP, in several spin states (r²SCAN), 6 runs (2 to 4 atoms): 120 to 391 s each on 16 vCPUs (AMD EPYC, Intel Xeon).", "a leg of a r²SCAN trajectory in VASP, 15 runs (117 atoms): 527 to 4,944 s each on 32 vCPUs (AMD EPYC, Intel Xeon).", "single points in VASP (r²SCAN, r²SCAN+rVV10, PBEsol, RPBE), 2 runs (115 to 117 atoms): 336 to 632 s each on 32 vCPUs (Intel Xeon).", "single points of a free atom or molecule in VASP, in several spin states (r²SCAN, r²SCAN+rVV10, PBEsol, RPBE) (2 atoms): 1,497 s on 16 vCPUs (AMD EPYC).", "r²SCAN single point in VASP, with Bader's charges by critic2 (117 atoms): 234 s on 32 vCPUs (AMD EPYC).", "single points in VASP (r²SCAN, HSE06), 2 runs (115 to 117 atoms): 1,140 to 4,279 s each on 32 vCPUs (AMD EPYC).", "single points of a free atom or molecule in VASP, in several spin states (r²SCAN, HSE06) (2 atoms): 491 s on 16 vCPUs (AMD EPYC)."]}